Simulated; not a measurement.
{"formula": "V2O3", "space_group": "R-3c", "property": "sound speeds, the Debye temperature, and rough estimates of the thermal conductivity", "method": {"name": "Christoffel's equation for sound, starting from the crystal as relaxed in BEEF-vdW", "program": "VASP 6.6.1", "run_in": "BEEF-vdW", "by_quantity": ["Debye temperature, longitudinal speed of sound, transverse speed of sound: BEEF-vdW, from the elastic constants"], "in_general": "The elastic constants, from strained cells in the ground state's own method, give the speeds and the Debye temperature. Cahill's model gives the conductivity of a glass, and Slack's formula a rough one for the crystal, with no scattering calculated and the anharmonicity guessed from Poisson's ratio. In our test on 51 measured crystals, with r²SCAN's elastic constants, Slack's was typically off by a factor of 2.6, either way. The ground state's own program gives the stresses. Our own scripts fit the elastic constants to them, and apply the published formulas.", "caveats": ["The ground state's runs didn't search the filling of the open d or f shell, so a state of lower energy, perhaps with a gap, may have been missed."]}, "values": {"longitudinal_sound_speed_of_a_polycrystal_in_km/s": 8.04, "shear_sound_speed_of_a_polycrystal_in_km/s": 4.33, "Debye_mean_of_the_sound_speeds_in_km/s": 4.81, "highest_sound_speed_in_any_direction_in_km/s": 8.56, "lowest_sound_speed_in_any_direction_in_km/s": 3.91, "acoustic_impedance_of_a_polycrystal_in_MRayl": 39.6, "Debye_temperature_from_the_elastic_constants_in_K": 662, "least_lattice_thermal_conductivity_at_300_K_by_Cahill's_model_in_W/(m_K)": 1.47, "lattice_thermal_conductivity_at_300_K_by_Slack's_formula_in_W/(m_K)": null}, "structure": {"cell": {"a": 4.952, "c": 14.277}, "sites": [["V", "12c", 0, 0, 0.1554], ["O", "18e", 0.3176, 0, 0.25]], "relaxed_in": "BEEF-vdW", "starting_structure": "a measured one from the Crystallography Open Database"}, "notes_on_the_results": {"notes": ["Sound, from the elastic constants by VASP's BEEF-vdW: in a polycrystal 8.04 km/s lengthwise and 4.33 in shear, from a bulk modulus of 195 GPa, a shear modulus of 92.3 GPa and a density of 4.93 g/cm³. Its acoustic impedance is 39.6 MRayl.", "The three waves' speeds in km/s are 7.66, 5.00 and 3.95 along a; 8.09, 4.91 and 4.91 along c. Over all directions they range from 3.91 to 8.56.", "Debye temperature: 662 K, from a mean speed of 4.81 km/s, which is over the single crystal's directions and weights the slowest waves most.", "Cahill's model gives 1.47 W/(m K) at 300 K for the conductivity that its lattice would have as a glass, which is roughly the least that it could have.", "In BEEF-vdW it is a metal, whose electrons carry and scatter heat, so Slack's estimate is left out."]}, "run_times": {"this_calculation": ["The learned potential PET-OMat, finite-difference Hessian to precondition DFT's relaxation, 9 runs (20 atoms): 11 to 12 s each on 4 vCPUs (AMD EPYC), summing to 1.7 min.", "VASP, BEEF-vdW relaxation in a fixed cell for the elastic constants, 9 runs (20 atoms, 770 k-points, spin-polarised): from 29 min (2 steps) to 6.5 h (5 steps) on 32 vCPUs, summing to 23 h.", "Together these used 736 vCPU-hours."]}}